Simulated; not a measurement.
{"property": "hyperfine couplings of a paramagnetic defect, as ESR and ENDOR would see them", "host": "silicon", "formula": "Si", "defect": "Ge on a site of Si next to a vacancy of Si", "symbol": "Ge_Si–v_Si", "charge": -1, "spin_S": "3/2", "method": "Every coupling is calculated by DFT, and not measured, in the plane-wave PAW program VASP 6.6.1 (a patched build), with the tensors as in Szász, Hornos, Marsman and Gali (Phys. Rev. B 88, 075202). Each is under its method's name: the screened hybrid HSE06; DD-PBE0, an unscreened hybrid with a share of 1/ε∞ = 0.089 of exact exchange (with ε∞ from HSE06 in our DFT code); the meta-GGA r²SCAN; or the GGA PBEsol. With less exact exchange a trapped carrier tends to spread further. The cell has 216 sites, on r²SCAN's lattice from our DFT code, with the Γ point alone, a cutoff of 280 eV and the PAW files Ge_GW and Si_GW. The starting structure and the spin came from an earlier search over sites, shapes and spins, in r²SCAN and HSE06 in our DFT code. HSE06 relaxed it at that spin, aiming at forces under 0.05 eV/Å. Each method was then made self-consistent at that one structure and spin, from HSE06's orbitals. To show the one k-point's error, which is probably smaller in the hybrids, PBEsol was also run on a 2×2×2 Monkhorst–Pack mesh. It leaves out the frozen core's polarisation at Ge and Si. No quadrupole coupling is given for Ge, as the field gradient there depends too much on the PAW file or on spin–orbit coupling. The calculation is scalar-relativistic, with no spin–orbit coupling, and so has no g shift and no orbital term. It has no vibrations either. Nuclear spins, moments and abundances are from EasySpin's table, after Stone (IAEA INDC(NDS)-0658 and 0650).", "lab_check": "For nuclei other than transition-metal guests' own, the method passed its check against 73 measured couplings of 45 centres: HSE06's median error in a coupling's size was 7%, with 65 within 30%. DD-PBE0's was 7%, r²SCAN's 10% and PBEsol's 19%. HSE06's median error in 16 measured quadrupole couplings' sizes was 8%, and 58 of 71 centres had the point group of their source's model. Signs weren't checked, and many of the measured values were read from abstracts or from others' tables. Another 8 measured centres have no finished calculation.", "known_error": "In tests in HSE06 on a few centres, the largest coupling of the atom with the most spin changed by up to 7% in a cell twice as large (5 centres, in SiC, AlN, Si₃N₄ and HfO₂), by up to 3% with a higher cutoff and finer grids (9 centres), and by under 1% when relaxed further (10). In the first two of those tests, weaker couplings changed by up to 11% and 6%. All of those were at the Γ point. For five more centres in smaller cells of InGaZnO₄, In₂O₃ and ZnO, three of them at a mean-value point, the higher cutoff and finer grids changed none by over 4%. In narrower gaps the spin reaches further, and the errors are larger: for Se⁺ in Si, in PBEsol, 512 sites on a mesh changed the nearest Si's coupling by about 20%, and a weaker one by over a factor of two. Each PAW file was tested on a few small radicals or free ions, against all-electron X2C in PySCF in the same functional, with the coupling's operator by our own code. Each isotope below has VASP's error in a for the worst test with s-like spin, and for the worst with pure p or d spin, whose a comes from polarisation alone, where there was such a test. Those errors are percentages of the all-electron HSE06 value, and a positive one lies on the side away from zero. With p or d spin, much of r²SCAN's and PBEsol's difference from HSE06 in a is this error in the core's treatment, so b and the atoms' spins compare the functionals more fairly. The field gradients weren't tested in that way. Quadrupole couplings of B, Zn, Ga, Ge and In may be somewhat off. Searching 61 defects again, with three times the random moves, found a lower state at 7 of their 183 stable charges (4%).", "definitions": "Couplings are for H = S·A·I, with the state's whole spin S, and include the sign of the isotope's magnetic moment. The isotropic part a is the contact term. The axial part b is half of the dipolar principal value of largest size, so an axial tensor has a + 2b along its axis and a − b across it. At g = 2, 28.0 MHz splits a line by 1 mT. Vzz is the electric field gradient's principal value of largest size, and η is |Vxx − Vyy|/|Vzz|. In the methods other than HSE06, b and Vzz are from the principal values whose axes lie nearest to HSE06's. An atom's spin is the net spin, in electrons, of all the space that is nearer to it than to any other atom, so a vacancy's is shared among its neighbours. The parts by angular momentum are those within its PAW sphere, which misses much of a diffuse orbital and can take in some of a neighbour's. Places are in Å from the defect's middle. They and the axes are in the Cartesian frame of the primitive cell below. A small v is a vacancy.", "notes": ["Another state, with S = 1/2, was relaxed too, and in HSE06 lies 0.07 eV above this one, which is too close to tell which is the ground state."], "structure_in_HSE06": {"in_words": "One Ge lies 0.35 Å from a 4-fold site of Si, with 3 Si at 2.44 Å. A 4-fold site of Si is empty, 2.00 Å from the Ge.", "atoms_as_element_x_y_z_spin": ["Ge 0.58 0.58 -0.58 0.30", "Si -1.85 0.72 1.85 0.46", "Si 0.72 -1.85 1.85 0.46", "Si -1.85 -1.85 -0.73 0.46", "Si 2.10 2.10 0.58 0.07", "Si -0.58 2.10 -2.10 0.07", "Si 2.10 -0.58 -2.10 0.07"]}, "spin_on_all_atoms_by_element": {"HSE06": {"Ge": 0.3, "Si": 2.7}, "DD-PBE0": {"Ge": 0.28, "Si": 2.72}, "r²SCAN": {"Ge": 0.28, "Si": 2.72}, "PBEsol": {"Ge": 0.24, "Si": 2.76}, "PBEsol on the mesh": {"Ge": 0.26, "Si": 2.74}}, "isotopes": {"⁷³Ge": {"I": "9/2", "γ/2π_MHz/T": -1.49, "Q_barn": -0.19, "natural_abundance_percent": 7.73, "tests_on_radicals": {"with s-like spin": {"all_electron_a_in_HSE06_MHz": -209, "VASP's_error_percent": {"HSE06": 1, "r²SCAN": -2, "PBEsol": 1}}, "with pure p spin": {"all_electron_a_in_HSE06_MHz": -60.2, "VASP's_error_percent": {"HSE06": -3, "r²SCAN": -14, "PBEsol": 0}}, "VASP's_error_in_b_in_HSE06_percent": 1}}, "²⁹Si": {"I": "1/2", "γ/2π_MHz/T": -8.465, "natural_abundance_percent": 4.6832, "tests_on_radicals": {"with s-like spin": {"all_electron_a_in_HSE06_MHz": -416, "VASP's_error_percent": {"HSE06": 1, "r²SCAN": -5, "PBEsol": 2}}, "with pure p spin": {"all_electron_a_in_HSE06_MHz": -145, "VASP's_error_percent": {"HSE06": 3, "r²SCAN": -15, "PBEsol": 8}}, "VASP's_error_in_b_in_HSE06_percent": -1}}}, "about_the_shells": "No symmetry was imposed on the runs. The approximate point group has those of the crystal's operations that keep the nearby atoms within 0.07 Å (0.2 Å in a flexible network, if its bonds match), and the main spins and their couplings within 15%, in HSE06 or on a mesh if one was run. Spins and tensors are averaged over it, since the supercell and its k-point often have less symmetry than the defect. Where they split like nuclei by more than that, the group found is too low. A shell is the nuclei of one element that lie about as far from the defect's middle and whose principal values match within about 5% of the largest, by symmetry or by chance. Its values are their mean, and its place, neighbours and axis are those of one of them. Only the defect's own atoms, those with the most spin and the most strongly coupled are given, and none that lies nearly as close to the defect's image in the next cell. The values are for one frozen structure, whose spin can be gathered on fewer atoms than ESR finds. A real centre that hops or tunnels between like distortions shows their average, and one on another of the host's sites may differ.", "approximate_point_group": "C3v", "shells": [{"nucleus": "⁷³Ge", "count": 1, "role": "the defect's own", "place_Å": "0.58 0.58 -0.58", "from_the_nearest_atom_with_the_most_spin_Å": 3.43, "neighbours": "3 Si at 2.44 Å", "spin_on_each_atom": {"HSE06": 0.302, "DD-PBE0": 0.279, "r²SCAN": 0.28, "PBEsol": 0.242, "PBEsol on the mesh": 0.263}, "spin_in_its_sphere_in_HSE06": {"s": 0.077, "p": 0.106, "d": 0.005}, "isotropic_a_MHz": {"HSE06": -95.5, "DD-PBE0": -88.0, "r²SCAN": -91.6, "PBEsol": -78.4, "PBEsol on the mesh": -77.2}, "axial_b_MHz": {"HSE06": -3.94, "DD-PBE0": -3.5, "r²SCAN": -3.72, "PBEsol": -2.8, "PBEsol on the mesh": -3.14}, "principal_values_in_HSE06_MHz": [-103, -91.5, -91.5], "axis_of_b_in_HSE06": "0.58 0.58 -0.58"}, {"nucleus": "²⁹Si", "count": 3, "role": "the one with the most spin in HSE06", "place_Å": "-1.85 -1.85 -0.73", "neighbours": "3 Si at 2.36 to 2.37 Å", "spin_on_each_atom": {"HSE06": 0.457, "DD-PBE0": 0.421, "r²SCAN": 0.447, "PBEsol": 0.363, "PBEsol on the mesh": 0.386}, "spin_in_its_sphere_in_HSE06": {"s": 0.052, "p": 0.141, "d": 0.001}, "isotropic_a_MHz": {"HSE06": -154, "DD-PBE0": -140, "r²SCAN": -161, "PBEsol": -129, "PBEsol on the mesh": -130}, "axial_b_MHz": {"HSE06": -15.0, "DD-PBE0": -13.7, "r²SCAN": -14.6, "PBEsol": -11.4, "PBEsol on the mesh": -12.1}, "principal_values_in_HSE06_MHz": [-184, -139, -139], "axis_of_b_in_HSE06": "0.58 0.58 0.58"}, {"nucleus": "²⁹Si", "count": 3, "place_Å": "2.10 -0.58 -2.10", "from_the_nearest_atom_with_the_most_spin_Å": 4.37, "neighbours": "3 Si at 2.35 to 2.37 Å and 1 Ge at 2.44 Å", "spin_on_each_atom": {"HSE06": 0.067, "DD-PBE0": 0.068, "r²SCAN": 0.067, "PBEsol": 0.066, "PBEsol on the mesh": 0.066}, "spin_in_its_sphere_in_HSE06": {"s": 0.005, "p": 0.02, "d": 0.002}, "isotropic_a_MHz": {"PBEsol": -10.2, "PBEsol on the mesh": -14.0}, "axial_b_MHz": {"HSE06": -2.36, "DD-PBE0": -2.37, "r²SCAN": -2.35, "PBEsol": -2.27, "PBEsol on the mesh": -2.11}, "principal_values_in_HSE06_MHz": [-17.4, -10.6, -10.1], "axis_of_b_in_HSE06": "0.62 -0.49 -0.62"}, {"nucleus": "²⁹Si", "count": 3, "place_Å": "-4.64 -4.64 -0.78", "from_the_nearest_atom_with_the_most_spin_Å": 3.94, "neighbours": "4 Si at 2.36 to 2.37 Å", "spin_on_each_atom": {"HSE06": 0.034, "DD-PBE0": 0.034, "r²SCAN": 0.034, "PBEsol": 0.033, "PBEsol on the mesh": 0.036}, "spin_in_its_sphere_in_HSE06": {"s": 0.003, "p": 0.012, "d": 0.001}, "isotropic_a_MHz": {"HSE06": -8.99, "DD-PBE0": -8.26, "r²SCAN": -9.75, "PBEsol": -7.35, "PBEsol on the mesh": -9.76}, "axial_b_MHz": {"HSE06": -1.45, "DD-PBE0": -1.42, "r²SCAN": -1.45, "PBEsol": -1.28, "PBEsol on the mesh": -1.34}, "principal_values_in_HSE06_MHz": [-11.9, -7.67, -7.42], "axis_of_b_in_HSE06": "0.58 0.58 0.58"}, {"nucleus": "²⁹Si", "count": 6, "place_Å": "3.49 -4.65 1.93", "from_the_nearest_atom_with_the_most_spin_Å": 3.94, "neighbours": "4 Si at 2.36 to 2.37 Å", "spin_on_each_atom": {"HSE06": 0.033, "DD-PBE0": 0.034, "r²SCAN": 0.034, "PBEsol": 0.033, "PBEsol on the mesh": 0.035}, "spin_in_its_sphere_in_HSE06": {"s": 0.003, "p": 0.012, "d": 0.001}, "isotropic_a_MHz": {"HSE06": -8.62, "DD-PBE0": -8.09, "r²SCAN": -9.45, "PBEsol": -7.48, "PBEsol on the mesh": -9.42}, "axial_b_MHz": {"HSE06": -1.41, "DD-PBE0": -1.4, "r²SCAN": -1.41, "PBEsol": -1.28, "PBEsol on the mesh": -1.34}, "principal_values_in_HSE06_MHz": [-11.4, -7.31, -7.11], "axis_of_b_in_HSE06": "0.57 -0.57 0.58"}, {"nucleus": "²⁹Si", "count": 3, "place_Å": "3.47 0.77 -3.47", "from_the_nearest_atom_with_the_most_spin_Å": 6.54, "neighbours": "4 Si at 2.36 to 2.37 Å", "spin_on_each_atom": {"HSE06": 0.03, "DD-PBE0": 0.031, "r²SCAN": 0.03, "PBEsol": 0.03, "PBEsol on the mesh": 0.033}, "spin_in_its_sphere_in_HSE06": {"s": 0.002, "p": 0.011, "d": 0.001}, "isotropic_a_MHz": {"PBEsol": -4.74, "PBEsol on the mesh": -7.49}, "axial_b_MHz": {"HSE06": -1.25, "DD-PBE0": -1.26, "r²SCAN": -1.24, "PBEsol": -1.16, "PBEsol on the mesh": -1.2}, "principal_values_in_HSE06_MHz": [-9.16, -5.49, -5.32], "axis_of_b_in_HSE06": "0.58 0.57 -0.58"}, {"nucleus": "²⁹Si", "count": 3, "caution": "Some of these results are doubtful; see the notes after them.", "place_Å": "-3.26 -3.26 0.56", "from_the_nearest_atom_with_the_most_spin_Å": 2.37, "neighbours": "4 Si at 2.36 to 2.37 Å", "spin_on_each_atom": {"HSE06": 0.045, "DD-PBE0": 0.045, "r²SCAN": 0.042, "PBEsol": 0.045, "PBEsol on the mesh": 0.047}, "spin_in_its_sphere_in_HSE06": {"s": 0.002, "p": 0.01, "d": 0.004}, "isotropic_a_MHz": {"HSE06": -5.07, "DD-PBE0": -4.54, "r²SCAN": -5.51, "PBEsol": -3.43, "PBEsol on the mesh": -6.81}, "axial_b_MHz": {"HSE06": -1.43, "DD-PBE0": -1.41, "r²SCAN": -1.37, "PBEsol": -1.34, "PBEsol on the mesh": -1.27}, "principal_values_in_HSE06_MHz": [-7.92, -3.93, -3.37], "axis_of_b_in_HSE06": "0.61 0.61 -0.50", "notes_on_the_results": {"caution": ["Between the one k-point and the mesh, PBEsol differs by over a third in this shell's largest hyperfine coupling, so every method is rough there."]}}, {"nucleus": "²⁹Si", "count": 6, "place_Å": "2.12 -3.27 0.59", "from_the_nearest_atom_with_the_most_spin_Å": 2.36, "neighbours": "4 Si at 2.36 to 2.37 Å", "spin_on_each_atom": {"HSE06": 0.041, "DD-PBE0": 0.043, "r²SCAN": 0.038, "PBEsol": 0.044, "PBEsol on the mesh": 0.044}, "spin_in_its_sphere_in_HSE06": {"s": 0.001, "p": 0.009, "d": 0.004}, "isotropic_a_MHz": {"PBEsol": -3.13, "PBEsol on the mesh": -5.85}, "axial_b_MHz": {"HSE06": -1.3, "DD-PBE0": -1.32, "r²SCAN": -1.25, "PBEsol": -1.33, "PBEsol on the mesh": -1.17}, "principal_values_in_HSE06_MHz": [-6.38, -2.77, -2.2], "axis_of_b_in_HSE06": "0.63 -0.62 -0.46"}], "zero_field_splitting": {"about": "It's for H = D(Sz² − S(S+1)/3) + E(Sx² − Sy²), and has only the electrons' magnetic dipole interaction, in one spin-polarised determinant. That leaves out spin–orbit coupling, which matters beside heavier atoms, or where two spins share one atom or a diatomic. It isn't corrected for spin contamination, which can change it by tens of per cent. A D or an E under about 150 MHz can be wholly the supercell's, and where E is near D/3, D's sign means little. Unless symmetry makes it zero, a small E beside a large D is rough, and is given only as a bound. It missed its check against 8 measured centres in diamond, SiC and h-BN: HSE06's median error in D's size was 42%, with 6 too large, and PBEsol's was 23%.", "D_MHz": {"HSE06": 110, "DD-PBE0": 88, "r²SCAN": 118, "PBEsol": 66}, "size_of_E_MHz": {"HSE06": 0, "DD-PBE0": 0, "r²SCAN": 0, "PBEsol": 0}}, "agreement_between_methods": {"about": "Each is against HSE06. The overlap is 1 − Σ|s − s′|/Σ(|s| + |s′|) over all atoms, and is 1 where their spins are the same. The counts and the mean are over the shells above that have a principal value of 5 MHz or more in HSE06, and the mean is of the changes' sizes, in the principal value whose axis lies nearest to that of HSE06's largest.", "DD-PBE0": {"overlap_of_the_atoms'_spins": 0.96, "shells_with_the_same_sign_of_a": "8 of 8", "same_strongest_shell": true, "mean_change_in_the_largest_principal_value_percent": 6}, "r²SCAN": {"overlap_of_the_atoms'_spins": 0.97, "shells_with_the_same_sign_of_a": "8 of 8", "same_strongest_shell": true, "mean_change_in_the_largest_principal_value_percent": 5}, "PBEsol": {"overlap_of_the_atoms'_spins": 0.88, "shells_with_the_same_sign_of_a": "8 of 8", "same_strongest_shell": true, "mean_change_in_the_largest_principal_value_percent": 17}}, "host_crystal": {"space_group": "Fd-3m", "primitive_cell_Å": ["0.0000 2.7221 -2.7221", "-2.7221 -2.7221 0.0000", "0.0000 2.7221 2.7221"], "supercell_matrix": [[-3, -6, -3], [-3, 0, 3], [-3, 0, -3]], "nearest_image_Å": 16.3}, "run_times": ["a rough start in PBEsol or PBEsol+U, an HSE06 relaxation, and the couplings in HSE06 and then in the three other methods, and in PBEsol on a mesh, in VASP (215 atoms): 2,351 s on 32 vCPUs (Intel Xeon).", "a rough start in PBEsol or PBEsol+U and an HSE06 relaxation of the other state, in VASP (215 atoms): 1,351 s on 32 vCPUs (Intel Xeon)."]}